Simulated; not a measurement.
{"series": "Core levels of the products of the adsorption of the methylchlorosilanes on bare bixbyite In₂O₃(111)", "what_changes": "the number of Cl", "about": "These values are gathered from the members' own records, and the series may have further members that aren't given here. A pair of members is compared in the methods that have both. The methods disagree on it if two put it in opposite orders, each by more than any stated margin, and it's otherwise too close to tell if one is within that margin. Signs are counted likewise. A percentage is null where the mean size is within the margin. Agreement between methods doesn't show that they're right.", "quantities": [{"quantity": "Si 2p3/2 binding energy from the clean face's vacuum level, in eV", "methods_and_checks": ["Plane-wave PAW DFT in VASP 6.6.1, as the difference of total energies with and without a core hole, corrected on a surface for the hole's periodic images. Each functional takes the same structure, which r²SCAN+rVV10 in our DFT code relaxed, mostly from a learned potential's proposal. Each element's binding energies are tied to one measured line, so the functionals' agreement on their size shows little, and it's their changes between members that test them. The runs have a frozen core, and on our test molecules r²SCAN's 2p shifts of Al, Si, P and S were on average 6 to 7% larger than all-electron PySCF's, by up to 0.6 eV, and some metals' were off by as large a share or more. A small shift whose initial- and final-state parts nearly cancel can be off by a larger one. A member with unlike atoms of an element gives the sort that its note names. Unless the quantity names an element, that atom can be of another element from one member to the next, as the one that binds comes first. Outside metals each face has its own zero, its vacuum level, so a change of binding energy between faces includes that of their potentials, and spectra wouldn't show it as it stands. Members can differ in their site and coverage, and their own records have the known errors."], "members": [{"member": "SiMe3Cl", "note": "2p3/2 of Si in C3H9Si, bonded to 3 C, and to O of the surface; its sort is unchecked against measurements", "r²SCAN": 105.49, "HSE06": 105.5, "PBEsol": 105.47}, {"member": "SiCl4", "note": "2p3/2 of Si in Cl3Si, bonded to 3 Cl, and to O of the surface; its sort is unchecked against measurements", "r²SCAN": 108.83, "HSE06": 108.9, "PBEsol": 108.57}], "agreement": {"margin": 0.1, "all methods": {"on_each_member's_sign": {"agree": 2, "disagree": 0}, "on_each_pair's_order": {"agree": 1, "disagree": 0}}, "HSE06 against r²SCAN": {"on_each_member's_sign": {"agree": 2, "disagree": 0}, "on_each_pair's_order": {"agree": 1, "disagree": 0}, "mean_difference": 0.04, "mean_absolute_difference_as_percent_of_the_mean_size": 0.0, "mean_absolute_difference_in_changes_between_members_as_percent_of_their_mean_size": 1.8}, "PBEsol against r²SCAN": {"on_each_member's_sign": {"agree": 2, "disagree": 0}, "on_each_pair's_order": {"agree": 1, "disagree": 0}, "mean_difference": -0.14, "mean_absolute_difference_as_percent_of_the_mean_size": 0.1, "mean_absolute_difference_in_changes_between_members_as_percent_of_their_mean_size": 7.2}}}, {"quantity": "shift of the named atom's line from the free molecule's, in eV", "methods_and_checks": ["Plane-wave PAW DFT in VASP 6.6.1, as the difference of total energies with and without a core hole, corrected on a surface for the hole's periodic images. Each functional takes the same structure, which r²SCAN+rVV10 in our DFT code relaxed, mostly from a learned potential's proposal. Each element's binding energies are tied to one measured line, so the functionals' agreement on their size shows little, and it's their changes between members that test them. The runs have a frozen core, and on our test molecules r²SCAN's 2p shifts of Al, Si, P and S were on average 6 to 7% larger than all-electron PySCF's, by up to 0.6 eV, and some metals' were off by as large a share or more. A small shift whose initial- and final-state parts nearly cancel can be off by a larger one. A member with unlike atoms of an element gives the sort that its note names. Unless the quantity names an element, that atom can be of another element from one member to the next, as the one that binds comes first. Outside metals each face has its own zero, its vacuum level, so a change of binding energy between faces includes that of their potentials, and spectra wouldn't show it as it stands. Members can differ in their site and coverage, and their own records have the known errors."], "members": [{"member": "SiMe3Cl", "note": "2p3/2 of Si in C3H9Si, bonded to 3 C, and to O of the surface; counted from free SiMe3Cl's Si bonded to 3 C and Cl; its sort is unchecked against measurements", "r²SCAN": -1.42, "HSE06": -1.45, "PBEsol": -1.42}, {"member": "SiCl4", "note": "2p3/2 of Si in Cl3Si, bonded to 3 Cl, and to O of the surface; counted from free SiCl4's Si bonded to 4 Cl; its sort is unchecked against measurements", "r²SCAN": -1.37, "HSE06": -1.38, "PBEsol": -1.42}], "agreement": {"margin": 0.1, "all methods": {"on_each_member's_sign": {"agree": 2, "disagree": 0}, "on_each_pair's_order": {"agree": 0, "disagree": 0, "too_close_to_tell": 1}}, "HSE06 against r²SCAN": {"on_each_member's_sign": {"agree": 2, "disagree": 0}, "on_each_pair's_order": {"agree": 0, "disagree": 0, "too_close_to_tell": 1}, "mean_difference": -0.02, "mean_absolute_difference_as_percent_of_the_mean_size": 1.4, "mean_absolute_difference_in_changes_between_members_as_percent_of_their_mean_size": null}, "PBEsol against r²SCAN": {"on_each_member's_sign": {"agree": 2, "disagree": 0}, "on_each_pair's_order": {"agree": 0, "disagree": 0, "too_close_to_tell": 1}, "mean_difference": -0.025, "mean_absolute_difference_as_percent_of_the_mean_size": 1.8, "mean_absolute_difference_in_changes_between_members_as_percent_of_their_mean_size": null}}}, {"quantity": "Cl 2p3/2 binding energy from the clean face's vacuum level, in eV", "methods_and_checks": ["Plane-wave PAW DFT in VASP 6.6.1, as the difference of total energies with and without a core hole, corrected on a surface for the hole's periodic images. Each functional takes the same structure, which r²SCAN+rVV10 in our DFT code relaxed, mostly from a learned potential's proposal. Each element's binding energies are tied to one measured line, so the functionals' agreement on their size shows little, and it's their changes between members that test them. The runs have a frozen core, and on our test molecules r²SCAN's 2p shifts of Al, Si, P and S were on average 6 to 7% larger than all-electron PySCF's, by up to 0.6 eV, and some metals' were off by as large a share or more. A small shift whose initial- and final-state parts nearly cancel can be off by a larger one. A member with unlike atoms of an element gives the sort that its note names. Unless the quantity names an element, that atom can be of another element from one member to the next, as the one that binds comes first. Outside metals each face has its own zero, its vacuum level, so a change of binding energy between faces includes that of their potentials, and spectra wouldn't show it as it stands. Members can differ in their site and coverage, and their own records have the known errors."], "members": [{"member": "SiMe3Cl", "note": "2p3/2 of Cl, bonded to 2 In of the surface; its sort is unchecked against measurements", "r²SCAN": 203.52, "HSE06": 203.49, "PBEsol": 203.54}, {"member": "SiCl4", "note": "2p3/2 of Cl, bonded to 2 In of the surface; its sort is unchecked against measurements", "r²SCAN": 203.36, "HSE06": 203.32, "PBEsol": 203.39}], "agreement": {"margin": 0.1, "all methods": {"on_each_member's_sign": {"agree": 2, "disagree": 0}, "on_each_pair's_order": {"agree": 1, "disagree": 0}}, "HSE06 against r²SCAN": {"on_each_member's_sign": {"agree": 2, "disagree": 0}, "on_each_pair's_order": {"agree": 1, "disagree": 0}, "mean_difference": -0.035, "mean_absolute_difference_as_percent_of_the_mean_size": 0.0, "mean_absolute_difference_in_changes_between_members_as_percent_of_their_mean_size": 6.3}, "PBEsol against r²SCAN": {"on_each_member's_sign": {"agree": 2, "disagree": 0}, "on_each_pair's_order": {"agree": 1, "disagree": 0}, "mean_difference": 0.025, "mean_absolute_difference_as_percent_of_the_mean_size": 0.0, "mean_absolute_difference_in_changes_between_members_as_percent_of_their_mean_size": 6.2}}}, {"quantity": "shift from the substrate's own line, of a surface atom that the species has changed, in eV", "methods_and_checks": ["Plane-wave PAW DFT in VASP 6.6.1, as the difference of total energies with and without a core hole, corrected on a surface for the hole's periodic images. Each functional takes the same structure, which r²SCAN+rVV10 in our DFT code relaxed, mostly from a learned potential's proposal. Each element's binding energies are tied to one measured line, so the functionals' agreement on their size shows little, and it's their changes between members that test them. The runs have a frozen core, and on our test molecules r²SCAN's 2p shifts of Al, Si, P and S were on average 6 to 7% larger than all-electron PySCF's, by up to 0.6 eV, and some metals' were off by as large a share or more. A small shift whose initial- and final-state parts nearly cancel can be off by a larger one. A member with unlike atoms of an element gives the sort that its note names. Unless the quantity names an element, that atom can be of another element from one member to the next, as the one that binds comes first. Outside metals each face has its own zero, its vacuum level, so a change of binding energy between faces includes that of their potentials, and spectra wouldn't show it as it stands. Members can differ in their site and coverage, and their own records have the known errors."], "members": [{"member": "SiMe3Cl", "note": "3d5/2 of surface In bonded to 5 O, and to Cl of the species; its sort is unchecked against measurements", "r²SCAN": 0.21, "HSE06": 0.2, "PBEsol": 0.19}, {"member": "SiCl4", "note": "3d5/2 of surface In bonded to 5 O, and to Cl of the species; its sort is unchecked against measurements", "r²SCAN": -0.03, "HSE06": -0.05, "PBEsol": -0.02}], "agreement": {"margin": 0.1, "all methods": {"on_each_member's_sign": {"agree": 1, "disagree": 0, "too_close_to_tell": 1}, "on_each_pair's_order": {"agree": 1, "disagree": 0}}, "HSE06 against r²SCAN": {"on_each_member's_sign": {"agree": 1, "disagree": 0, "too_close_to_tell": 1}, "on_each_pair's_order": {"agree": 1, "disagree": 0}, "mean_difference": -0.015, "mean_absolute_difference_as_percent_of_the_mean_size": 12.5, "mean_absolute_difference_in_changes_between_members_as_percent_of_their_mean_size": 4.2}, "PBEsol against r²SCAN": {"on_each_member's_sign": {"agree": 1, "disagree": 0, "too_close_to_tell": 1}, "on_each_pair's_order": {"agree": 1, "disagree": 0}, "mean_difference": -0.005, "mean_absolute_difference_as_percent_of_the_mean_size": 12.5, "mean_absolute_difference_in_changes_between_members_as_percent_of_their_mean_size": 12.5}}}]}